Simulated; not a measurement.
{"formula": "Y3FeGa3Sn2", "space_group": "P-62m", "property": "altermagnetism and spin splitting", "method": {"name": "r²SCAN", "program": "dft", "known_error": "Its classing of a given order agreed with a second analysis for all 137 antiferromagnets in our tests, so it is as sure as the calculated order and structure."}, "notes": ["The values leave out spin–orbit coupling.", "The remaining notes are on the crystal's structure and ground state.", "r²SCAN puts the magnetic metals Cr, Fe and Co too low in energy beside many of their compounds, so one that has been made can seem unstable, most of all where that element is among its competing phases.", "r²SCAN can give a metal moments that are too large, or that the real one lacks, and can choose the wrong order."], "caution": "The crystal's structure or ground state is in some doubt; see the notes after the results.", "structure": {"cell": {"a": 7.282, "c": 4.258}, "sites": [["Y", "3f", 0.3831, 0, 0], ["Fe", "1a", 0, 0, 0], ["Ga", "3g", 0.7827, 0, 0.5], ["Sn", "2d", "1/3", "2/3", 0.5]], "relaxed_in": "r²SCAN", "starting_structure": "a calculated one from the Alexandria database"}, "values": {"is_altermagnet": false, "largest_spin_moment_within_a_sphere_μB": 2.18}, "ground_state": {"method": "r²SCAN", "program": "dft", "energy_above_hull_meV_per_atom": 127, "magnetic_order": "antiferromagnetic"}, "notes_on_the_results": {"notes": ["In the calculated order, spins are opposed in all of the Fe–Fe pairs at 4.26 Å. The real crystal's pattern can be another.", "It isn't an altermagnet, since a translation takes one spin's atoms to the other's, which makes the two spins' bands the same at every k-point. None of the orders that were searched is one.", "The remaining notes are on the crystal's structure and ground state.", "In its magnetic order, a distortion shifts atoms by up to 0.02 Å, which is averaged out in the structure that is given."]}}